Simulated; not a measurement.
{"formula": "Ga2Te3", "space_group": "Cc", "property": "point defect", "of": {"defect": "Mg on Ga's site", "site": ["Ga", "4a", 0, 0.0866, 0]}, "method": {"name": "DD-RSH-CAM supercell at one k-point, with the atoms held where r²SCAN+rVV10 left them after a search in PBEsol, and corrected for its size", "program": "VASP 6.6.1, with our DFT code for the band gap and the permittivities, and pydefect 0.10.1 for the correction", "known_error": "Four deep acceptors' levels were 0.4 to 1.2 eV deeper than measured."}, "notes": ["Only the nearest neighbours are listed, so longer bonds may be left out.", "The remaining notes are on the crystal's structure and ground state.", "Without spin–orbit coupling, a narrow gap in r²SCAN+rVV10 of a compound of Sb, Te, Hg or Tl can be too wide as well as too narrow.", "With spin–orbit coupling a gap in r²SCAN+rVV10 is usually too narrow, so it needn't be nearer the real one than the gap without."], "caution": "Some of these results are doubtful; see the notes after them.", "structure": {"cell": {"a": 7.231, "b": 12.634, "c": 7.21, "beta": 108.83}, "sites": [["Ga", "4a", 0, 0.0866, 0], ["Ga", "4a", 0.0283, 0.2497, 0.5032], ["Te", "4a", 0.1275, 0.4176, 0.3581], ["Te", "4a", 0.1384, 0.2637, 0.8915], ["Te", "4a", 0.1697, 0.0772, 0.3873]], "relaxed_in": "r²SCAN+rVV10", "starting_structure": "a calculated one from the Materials Project"}, "values": {"host_band_gap_eV": 1.49, "stable_charges": [0, -1], "transition_levels": [{"charges": "0/-1", "above_valence_band_eV": null, "below_conduction_band_eV": null}]}, "ground_state": {"method": "r²SCAN+rVV10", "program": "our DFT code", "energy_above_hull_meV_per_atom": 0, "magnetic_order": "none"}, "notes_on_the_results": {"notes": ["Charges from +1 to −1 were calculated, in a supercell of 50 atoms whose images lie 11.7 Å apart. There, at one mean-value k-point, away from Γ, VASP relaxed nine defect structures with PBEsol, and then, with r²SCAN+rVV10, the best at each charge that the defect held. A relaxation stops, often at its first step in the second functional, once it is predicted to gain under 4 meV more in the first or 8 meV in the second, and that gain is counted. One that runs out of steps may have up to 50 meV left. The size correction (after Kumagai and Oba) uses a static permittivity of 12.0 to 15.3 by axis. Of two sites it is on the one that is lowest at a charge of −1, by 0.06 eV in PBEsol. Its other charges were started only there, and on another site its levels may differ.", "VASP then ran DD-RSH-CAM on two of the defect's structures and on the perfect cell, with the atoms held. Those are the states that were stable in r²SCAN or might become so, and the hybrid hasn't tested any other charge. The valence-band top is the perfect cell's highest level, moved by r²SCAN's step from its k-point to the true top, and the gap of 1.5 eV is DD-RSH-CAM's by our DFT code. These values leave out spin–orbit coupling, which narrows the ground state's gap by 0.16 eV. DD-RSH-CAM's share of exact exchange falls from 100% at short range to 10% at long range, which is the inverse of the crystal's electronic permittivity, and is half way between at 0.4 Å.", "A carrier is widely spread in the hybrid. In so small a cell its exchange with itself and the size correction then make its level too deep, so that isn't settled. In our tests such acceptors came out 0.15 to 0.35 eV deeper than measured.", "As the Fermi level rises through the gap, the defect's charge goes from 0 to −1. (0/−1) isn't settled, and came out 0.10 eV above the valence-band top and 1.39 eV below the conduction-band bottom. No positive state was found to be stable in the gap.", "Counting from the valence-band top, the study from r²SCAN+rVV10's energies, in HSE06's gap of 1.3 eV, has (0/−1) shallow, about 0.027 eV from the valence-band top by a hydrogen-like model.", "At a charge of −1, it has 4 Te at 2.70 to 2.80 Å, where Ga had 4 Te at 2.55 to 2.67 Å. At a charge of 0, with one unpaired electron and 33% of the atoms' spin on one Te, it has 4 Te at 2.73 to 2.82 Å, where Ga had 4 Te at 2.55 to 2.67 Å.", "At a charge of 0 a carrier has a wide orbital, which in so small a cell gains up to 0.16 eV too much by exchange with itself, so it may be bound that much less."]}, "run_times": {"this_property": ["Our DFT code, r²SCAN DFPT permittivity and Born charges with their ground state (10 atoms, 80 k-points, 6×6×6 k-mesh for the density and further k-points of its own for the field's response): 3.3 min on 16 vCPUs (AMD EPYC).", "Our DFT code, RPA@r²SCAN dielectric matrix at one q-point with its ground state (10 atoms, 3 k-points, 1,300 empty bands, 150 eV screening cutoff): 48 s on 16 vCPUs (AMD EPYC).", "Our DFT code, DD-RSH-CAM single point (10 atoms, 60 k-points): 4.8 min on 16 vCPUs (AMD EPYC).", "Our DFT code, DD-RSH-CAM's screened stand-in single point with band energies (10 atoms, 60 k-points, bands at 5 k-points): 5.0 min on 16 vCPUs (AMD EPYC).", "Our DFT code, r²SCAN single point, 2 runs (10 atoms): 14 s (36 k-points) and 27 s (5×5×5 k-mesh) on 4 vCPUs (AMD EPYC).", "Our DFT code, r²SCAN single point with band energies (10 atoms, 36 k-points, bands at 79 k-points): 18 s on 16 vCPUs (AMD EPYC).", "Our DFT code, r²SCAN single point with band energies, 3 runs (10 atoms): from 18 s (4×4×4 k-mesh, bands at 4 k-points) to 26 s (36 k-points, bands at 46 k-points) on 4 vCPUs (AMD EPYC), summing to 68 s.", "Our DFT code, HSE06 single point with band energies (10 atoms, 60 k-points, bands at 5 k-points): 5.0 min on 16 vCPUs (AMD EPYC).", "Our DFT code, r²SCAN DFPT Γ-point phonons, permittivity and Born charges with their ground state (10 atoms, 80 k-points, 6×6×6 k-mesh for the density and further k-points of its own for the field's response): 3.9 min on 16 vCPUs (AMD EPYC).", "pydefect, finite-size charge corrections, 9 runs: 2 to 3 s each on 4 vCPUs (AMD EPYC), summing to 25 s.", "Its runs, timed or not, include those on the perfect crystal, and the semilocal search for the defect's structures."]}}